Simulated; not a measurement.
{"series": "β-Hydride elimination from iBu in Ti(iBu)Z3, in the gas", "what_changes": "the ligand Z, which stays", "about": "These values are gathered from the members' own records, and the series may have further members that aren't given here. A pair of members is compared in the methods that have both. The methods disagree on it if two put it in opposite orders, each by more than any stated margin, and it's otherwise too close to tell if one is within that margin. Signs are counted likewise. A percentage is null where the mean size is within the margin. Agreement between methods doesn't show that they're right.", "quantities": [{"quantity": "the reaction's enthalpy at 298 K, in kJ/mol", "methods_and_checks": ["Single points, in Gaussian bases, on PBE0-D3(BJ) structures, with shared vibrational and spin–orbit terms. CCSD(T) is in a triple-zeta basis, with MP2's correction to quadruple zeta. A member may never have been made. The check that follows covers only the members that are marked as within it. On 16 measured enthalpies of reductive elimination (of H2, CH4, SiH4 or a halogen, mostly from groups 13 and 14), ωB97M-V is off by a mean of 11 kJ/mol (3.7%), and passes the marks that were set beforehand."], "members": [{"member": "Ti(iBu)4 (Z = iBu, isobutyl)", "ωB97M-V": 120.0, "PBE0-D3(BJ)": 125.4, "r²SCAN-D4": 120.7, "ωB97M(2)": 118.6}, {"member": "Ti(iBu)Cl3 (Z = Cl)", "ωB97M-V": 125.3, "PBE0-D3(BJ)": 139.4, "r²SCAN-D4": 134.3, "ωB97M(2)": 133.0, "CCSD(T)": 133.0}, {"member": "Ti(iBu)(NMe2)3 (Z = NMe2, dimethylamido)", "ωB97M-V": 101.4, "PBE0-D3(BJ)": 111.9, "r²SCAN-D4": 104.7, "ωB97M(2)": 104.2, "CCSD(T)": 105.8}, {"member": "Ti(iBu)(OMe)3 (Z = OMe, methoxo)", "ωB97M-V": 102.1, "PBE0-D3(BJ)": 114.0, "r²SCAN-D4": 109.1, "ωB97M(2)": 106.4, "CCSD(T)": 109.7}], "agreement": {"margin": 4.0, "all methods": {"on_each_member's_sign": {"agree": 4, "disagree": 0}, "on_each_pair's_order": {"agree": 5, "disagree": 0, "too_close_to_tell": 1}}, "PBE0-D3(BJ) against ωB97M-V": {"on_each_member's_sign": {"agree": 4, "disagree": 0}, "on_each_pair's_order": {"agree": 5, "disagree": 0, "too_close_to_tell": 1}, "mean_difference": 10.5, "mean_absolute_difference_as_percent_of_the_mean_size": 9.3, "mean_absolute_difference_in_changes_between_members_as_percent_of_their_mean_size": 30.7}, "r²SCAN-D4 against ωB97M-V": {"on_each_member's_sign": {"agree": 4, "disagree": 0}, "on_each_pair's_order": {"agree": 5, "disagree": 0, "too_close_to_tell": 1}, "mean_difference": 5.0, "mean_absolute_difference_as_percent_of_the_mean_size": 4.5, "mean_absolute_difference_in_changes_between_members_as_percent_of_their_mean_size": 31.9}, "ωB97M(2) against ωB97M-V": {"on_each_member's_sign": {"agree": 4, "disagree": 0}, "on_each_pair's_order": {"agree": 5, "disagree": 0, "too_close_to_tell": 1}, "mean_difference": 3.35, "mean_absolute_difference_as_percent_of_the_mean_size": 3.6, "mean_absolute_difference_in_changes_between_members_as_percent_of_their_mean_size": 32.1}, "CCSD(T) against ωB97M-V": {"on_each_member's_sign": {"agree": 3, "disagree": 0}, "on_each_pair's_order": {"agree": 2, "disagree": 0, "too_close_to_tell": 1}, "mean_difference": 6.57, "mean_absolute_difference_as_percent_of_the_mean_size": 6.0, "mean_absolute_difference_in_changes_between_members_as_percent_of_their_mean_size": 13.8}}}, {"quantity": "the saddle point's enthalpy over the separate reactants at 298 K, in kJ/mol", "methods_and_checks": ["Single points, in Gaussian bases, on PBE0-D3(BJ) structures, with shared vibrational and spin–orbit terms. CCSD(T) is in a triple-zeta basis, with MP2's correction to quadruple zeta. A member may never have been made. The check that follows covers only the members that are marked as within it. A check on 9 measured activation energies (of β-hydride elimination from alkyls of B, Al and Ga, and of the decay of SiH4, Si2H6 and GeH4) missed its marks, as only 5 gave a saddle in PBE0. With ωB97M-V added for such saddles, 9 of the same cases give one, and ωB97M-V is off by a mean of 10 kJ/mol (6.3%), and most on Si2H6, whose saddle lies under its products. Its changes between like molecules are 83% off, and too few are clear for a verdict."], "members": [{"member": "Ti(iBu)4 (Z = iBu, isobutyl)", "note": "PBE0-D3(BJ) gave no saddle here that could be followed down to both sides, so for this barrier the structures and vibrations of the saddle and the reactants are ωB97M-V's. In enthalpy the saddle lies below the separate products, so parting those takes more than this barrier.", "ωB97M-V": 108.9, "PBE0-D3(BJ)": 113.5, "r²SCAN-D4": 110.1, "ωB97M(2)": 105.9}, {"member": "Ti(iBu)Cl3 (Z = Cl)", "note": "In enthalpy the saddle lies below the separate products, so parting those takes more than this barrier.", "ωB97M-V": 110.2, "PBE0-D3(BJ)": 113.0, "r²SCAN-D4": 111.6, "ωB97M(2)": 112.5, "CCSD(T)": 112.0}, {"member": "Ti(iBu)(NMe2)3 (Z = NMe2, dimethylamido)", "ωB97M-V": 136.5, "PBE0-D3(BJ)": 137.4, "r²SCAN-D4": 131.4, "ωB97M(2)": 135.9, "CCSD(T)": 135.9}], "agreement": {"margin": 4.0, "all methods": {"on_each_member's_sign": {"agree": 3, "disagree": 0}, "on_each_pair's_order": {"agree": 2, "disagree": 0, "too_close_to_tell": 1}}, "PBE0-D3(BJ) against ωB97M-V": {"on_each_member's_sign": {"agree": 3, "disagree": 0}, "on_each_pair's_order": {"agree": 2, "disagree": 0, "too_close_to_tell": 1}, "mean_difference": 2.77, "mean_absolute_difference_as_percent_of_the_mean_size": 2.3, "mean_absolute_difference_in_changes_between_members_as_percent_of_their_mean_size": 13.4}, "r²SCAN-D4 against ωB97M-V": {"on_each_member's_sign": {"agree": 3, "disagree": 0}, "on_each_pair's_order": {"agree": 2, "disagree": 0, "too_close_to_tell": 1}, "mean_difference": -0.833, "mean_absolute_difference_as_percent_of_the_mean_size": 2.2, "mean_absolute_difference_in_changes_between_members_as_percent_of_their_mean_size": 23.6}, "ωB97M(2) against ωB97M-V": {"on_each_member's_sign": {"agree": 3, "disagree": 0}, "on_each_pair's_order": {"agree": 2, "disagree": 0, "too_close_to_tell": 1}, "mean_difference": -0.433, "mean_absolute_difference_as_percent_of_the_mean_size": 1.7, "mean_absolute_difference_in_changes_between_members_as_percent_of_their_mean_size": 19.2}, "CCSD(T) against ωB97M-V": {"on_each_member's_sign": {"agree": 2, "disagree": 0}, "on_each_pair's_order": {"agree": 1, "disagree": 0}, "mean_difference": 0.6, "mean_absolute_difference_as_percent_of_the_mean_size": 1.0, "mean_absolute_difference_in_changes_between_members_as_percent_of_their_mean_size": 9.1}}}]}